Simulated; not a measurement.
{"formula": "RhAuZn6", "space_group": "Fmmm", "property": "Mössbauer parameters", "of": {"nucleus": "197Au"}, "method": {"name": "r²SCAN", "program": "dft", "known_error": "Those of linear gold(I) were 11 to 38% too small, and those of square-planar gold(III) up to 1.9 mm/s off, most of all where the measured one is near zero."}, "notes": ["Spin–orbit coupling is left out, which can move the gradients at and beside Au. In our tests it moved some heavy elements' by next to nothing, and Bi's in Bi₂Se₃ by over half."], "structure": {"cell": {"a": 5.704, "b": 7.441, "c": 10.778}, "sites": [["Rh", "4a", 0, 0, 0], ["Au", "4b", 0, 0, 0.5], ["Zn", "8i", 0, 0, 0.2423], ["Zn", "16j", 0.25, 0.25, 0.1235]], "relaxed_in": "r²SCAN", "starting_structure": "a calculated one from the Alexandria database"}, "values": {"sites": {"Au": {"isomer_shift_mm_per_s": null, "quadrupole_splitting_mm_per_s": -2.13, "Vzz_1e21_V_per_m2": -19.6, "asymmetry": 0.37, "Vzz_axis": "along a (towards a neighbouring Rh)"}}}, "ground_state": {"method": "r²SCAN", "program": "dft", "energy_above_hull_meV_per_atom": 85, "magnetic_order": "none"}, "notes_on_the_results": {"notes": ["The parameters are for atoms at rest. Velocities are for the γ ray of 77.3 keV. The splitting has the sign of eQVzz, for the ground level's tabulated quadrupole moment Q of +547 mb (Stone, IAEA, INDC(NDS)-0833, 2021).", "At Au the isomer shift comes out as +2.42 mm/s.", "By Löwdin's projections in the DFT code, Au's d orbitals hold 9.75 electrons, and dxy + dx²−y² − (dxz + dyz)/2 − dz² is +0.02, with z along the axis of Vzz. These counts move charge from anions to cations, so they compare only between sites with like neighbours, and to about 0.03 electron. A positive imbalance makes Vzz more positive, but uneven p orbitals, which aren't counted, often outweigh it.", "The isomer shift is against a source in Pt, from the density at the nucleus by a straight line that is fitted to the measured shifts of 12 sites. It misses those by nearly a fifth of their range, so the shift isn't given as a value."]}, "run_times": {"this_property": ["r²SCAN single point with electric field gradients (8 atoms, 3,888 k-points): 66 s on 4 vCPUs (Intel Xeon).", "r²SCAN single point with electric field gradients on a coarser k-mesh as a check (8 atoms, 1,536 k-points): 43 s on 4 vCPUs (Intel Xeon).", "r²SCAN single point (8 atoms, 972 k-points): 44 s on 4 vCPUs (AMD EPYC).", "Together these used 10 vCPU-minutes."]}}